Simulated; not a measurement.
{"material": "amorphous Si₀.₈La₀.₂O₁.₉ on monolayer MoTe₂", "family": "amorphous insulators on monolayer channels", "design": {"channel": "MoTe2", "host": "Si", "guest": "La", "share": 0.2, "nitrogen": 0}, "what": "one cell of amorphous Si₀.₈La₀.₂O₁.₉", "formula": "La8O76Si32", "method": "Quenched from the melt with the learned potential PET-MAD, which also gave the vibrations, and relaxed with its cell in r²SCAN (our DFT code). The gap with vibrations is from one snapshot, so its difference from the gap at rest is noisy. A gap is at Γ. It passes over one filled level for every 20 anions, and up to as many empty ones that are spread over fewer than ten atoms. The optical permittivity is from r²SCAN in VASP.", "check_against_measurements": {"summary": "This method failed its check, against 20 barriers for holes by photoemission on MoS₂ and WS₂ of one or more layers. A change of insulator was 1.31 eV off (root mean square), where 0.5 was allowed and predicting no change gives 1.28. The values were 1.0 eV off, and the worst, one each of TiO₂ and ZnO, 2.5 eV. Three changes of channel on silica were 0.95 eV off, against 0.57. Six conduction edges by internal photoemission were from 0.4 eV too low to 1.4 eV too high. These figures are from before hydrogen was tethered to the anions in the melt. The channel's gap, which the barrier for electrons subtracts, is unchecked, as are the density, the permittivity and the bonds.", "properties": {}}, "caveats": ["By our own rule, a cell is partly crystallised if its cations' strongest Bragg peak is over half a perfect crystal's. Glassy ones have 0.15 to 0.4 of it, and some lie between.", "The hybrid's gaps of these glasses can miss those of real films by about 2 eV either way. Silica's is 9.9 eV against a measured 8.9 (Afanas'ev and Stesmans, 2000)."], "quench_ps": 13.8, "partly_crystallised": false, "density_g_cm3": 3.162, "optical_permittivity_zz": 2.519, "gap_ev": {"r2scan": 5.127, "hse06": 6.353, "dielectric_dependent_pbe0": 8.552, "dielectric_dependent_pbe0_with_vibrations": 8.24}, "cations": {"La": {"anions_around": 6.375, "median_bond_angstrom": 2.499}, "Si": {"anions_around": 4.0, "median_bond_angstrom": 1.626}}, "largest_force_left_ev_angstrom": 0.043, "structure_from_learned_potential": {"lattice_angstrom": [[11.971, 0.0, 0.0], [0.0, 11.971, 0.0], [0.0, 0.0, 11.971]], "sites_fractional": [["O", 0.6935, 0.9087, 0.0032], ["O", 0.3423, 0.9429, 0.8115], ["O", 0.8553, 0.6813, 0.5099], ["O", 0.6455, 0.2749, 0.1561], ["Si", 0.5631, 0.9141, 0.9652], ["Si", 0.9837, 0.123, 0.4086], ["La", 0.5637, 0.4382, 0.496], ["Si", 0.12, 0.4051, 0.1298], ["O", 0.1575, 0.2758, 0.1304], ["O", 0.8315, 0.7665, 0.8923], ["O", 0.7434, 0.5944, 0.6756], ["Si", 0.9584, 0.027, 0.9113], ["O", 0.6317, 0.5927, 0.2498], ["O", 0.8339, 0.2287, 0.757], ["La", 0.2469, 0.7843, 0.4231], ["Si", 0.2188, 0.9378, 0.1582], ["La", 0.2491, 0.0826, 0.9188], ["O", 0.7467, 0.9105, 0.3792], ["O", 0.5088, 0.3776, 0.3103], ["Si", 0.2794, 0.3614, 0.6398], ["O", 0.5524, 0.2625, 0.5998], ["Si", 0.5162, 0.7942, 0.5452], ["O", 0.9067, 0.9584, 0.8052], ["Si", 0.4511, 0.3206, 0.9717], ["O", 0.0576, 0.1796, 0.3088], ["O", 0.8742, 0.0894, 0.3334], ["Si", 0.2858, 0.229, 0.4478], ["O", 0.7193, 0.0295, 0.1815], ["O", 0.1958, 0.0748, 0.1623], ["O", 0.9554, 0.3803, 0.8406], ["O", 0.4065, 0.4151, 0.8836], ["O", 0.0819, 0.5673, 0.8302], ["O", 0.2551, 0.9501, 0.5141], ["Si", 0.4453, 0.1836, 0.6114], ["O", 0.493, 0.5951, 0.041], ["O", 0.2075, 0.7053, 0.7236], ["O", 0.6401, 0.735, 0.5496], ["O", 0.1573, 0.3586, 0.6865], ["O", 0.8539, 0.5556, 0.2323], ["Si", 0.5179, 0.29, 0.2075], ["Si", 0.9864, 0.6422, 0.4981], ["Si", 0.676, 0.5307, 0.7715], ["O", 0.429, 0.6235, 0.8333], ["Si", 0.8643, 0.6829, 0.9927], ["O", 0.7617, 0.6753, 0.08], ["O", 0.4447, 0.3578, 0.1065], ["O", 0.6443, 0.6132, 0.8735], ["O", 0.4942, 0.9694, 0.064], ["Si", 0.5282, 0.654, 0.9296], ["O", 0.4668, 0.1699, 0.227], ["Si", 0.7598, 0.0289, 0.3107], ["Si", 0.7854, 0.9755, 0.0739], ["Si", 0.167, 0.1873, 0.2326], ["O", 0.0996, 0.8725, 0.1803], ["O", 0.5551, 0.4882, 0.7202], ["O", 0.539, 0.905, 0.461], ["O", 0.3046, 0.9096, 0.2571], ["O", 0.7967, 0.2971, 0.9768], ["Si", 0.6867, 0.3408, 0.0441], ["La", 0.4483, 0.5478, 0.2115], ["O", 0.3821, 0.209, 0.9516], ["Si", 0.8289, 0.3269, 0.8478], ["O", 0.5864, 0.3221, 0.9528], ["Si", 0.431, 0.4967, 0.7801], ["O", 0.0702, 0.7374, 0.4603], ["O", 0.1218, 0.0466, 0.6737], ["O", 0.2893, 0.6618, 0.2635], ["O", 0.2669, 0.2282, 0.315], ["Si", 0.9803, 0.5377, 0.2739], ["O", 0.7429, 0.4223, 0.8064], ["O", 0.9781, 0.7323, 0.0484], ["O", 0.0698, 0.6284, 0.2239], ["Si", 0.7621, 0.7076, 0.602], ["Si", 0.7352, 0.5725, 0.1681], ["O", 0.2953, 0.3554, 0.5017], ["O", 0.0331, 0.935, 0.9823], ["La", 0.7451, 0.2079, 0.579], ["O", 0.0039, 0.763, 0.7608], ["O", 0.4848, 0.8454, 0.6679], ["O", 0.3491, 0.4735, 0.6765], ["O", 0.853, 0.0602, 0.9932], ["Si", 0.8873, 0.8257, 0.7836], ["La", 0.0346, 0.2171, 0.6957], ["Si", 0.0836, 0.657, 0.7261], ["La", 0.4838, 0.9952, 0.2493], ["Si", 0.1967, 0.6247, 0.1721], ["Si", 0.0002, 0.8579, 0.0902], ["O", 0.9853, 0.5393, 0.4082], ["O", 0.0433, 0.1256, 0.8811], ["O", 0.8973, 0.5592, 0.9486], ["O", 0.4005, 0.1645, 0.482], ["Si", 0.1569, 0.0327, 0.5453], ["O", 0.6506, 0.0827, 0.3807], ["O", 0.513, 0.7873, 0.9408], ["Si", 0.4605, 0.9547, 0.746], ["O", 0.2591, 0.9222, 0.0303], ["O", 0.709, 0.4668, 0.0846], ["O", 0.0497, 0.0146, 0.4579], ["O", 0.4656, 0.0658, 0.6701], ["O", 0.0286, 0.594, 0.6195], ["La", 0.276, 0.7636, 0.8926], ["O", 0.3482, 0.2493, 0.6831], ["O", 0.5564, 0.9705, 0.8421], ["O", 0.7002, 0.0149, 0.5853], ["O", 0.7191, 0.3775, 0.5011], ["Si", 0.0053, 0.4889, 0.9064], ["O", 0.0234, 0.4185, 0.2237], ["O", 0.8017, 0.8091, 0.6812], ["Si", 0.6589, 0.97, 0.4703], ["O", 0.1844, 0.168, 0.5126], ["O", 0.8799, 0.9009, 0.1371], ["O", 0.2166, 0.6809, 0.0526], ["O", 0.2247, 0.487, 0.1594], ["O", 0.0768, 0.439, 0.0078], ["O", 0.94, 0.1971, 0.5124], ["O", 0.4261, 0.715, 0.49]]}, "structure_after_r2scan": {"lattice_angstrom": [[12.183, -0.269, 0.21], [-0.269, 12.299, -0.012], [0.21, -0.012, 11.315]], "sites_fractional": [["O", 0.6843, 0.9018, 0.9987], ["O", 0.3377, 0.9475, 0.8039], ["O", 0.8417, 0.6775, 0.4851], ["O", 0.6444, 0.2839, 0.1657], ["Si", 0.5547, 0.9103, 0.9703], ["Si", 0.9903, 0.1101, 0.4063], ["La", 0.6228, 0.4483, 0.4741], ["Si", 0.1255, 0.3984, 0.1218], ["O", 0.1616, 0.2735, 0.1139], ["O", 0.8371, 0.7619, 0.8984], ["O", 0.7256, 0.5934, 0.6569], ["Si", 0.9489, 0.0324, 0.9067], ["O", 0.6405, 0.5632, 0.278], ["O", 0.8353, 0.2489, 0.7512], ["La", 0.2403, 0.7772, 0.4484], ["Si", 0.2105, 0.9405, 0.156], ["La", 0.2339, 0.0823, 0.899], ["O", 0.7507, 0.9079, 0.3858], ["O", 0.5028, 0.3722, 0.3259], ["Si", 0.2879, 0.3587, 0.6471], ["O", 0.5644, 0.2661, 0.5871], ["Si", 0.517, 0.8001, 0.5442], ["O", 0.9063, 0.9553, 0.7981], ["Si", 0.448, 0.3087, 0.9735], ["O", 0.0695, 0.1683, 0.304], ["O", 0.8906, 0.0686, 0.3218], ["Si", 0.2906, 0.2335, 0.443], ["O", 0.7135, 0.0282, 0.184], ["O", 0.2103, 0.0771, 0.1505], ["O", 0.9549, 0.4028, 0.8291], ["O", 0.4055, 0.4103, 0.897], ["O", 0.0911, 0.5858, 0.8249], ["O", 0.2555, 0.954, 0.5155], ["Si", 0.4544, 0.1922, 0.6054], ["O", 0.4982, 0.6124, 0.0652], ["O", 0.2004, 0.715, 0.6782], ["O", 0.6393, 0.749, 0.5491], ["O", 0.17, 0.3466, 0.7082], ["O", 0.8529, 0.5207, 0.2241], ["Si", 0.5163, 0.2866, 0.2182], ["Si", 0.9709, 0.6416, 0.4867], ["Si", 0.6694, 0.5353, 0.7727], ["O", 0.4253, 0.6158, 0.8444], ["Si", 0.8728, 0.6857, 0.006], ["O", 0.7703, 0.6684, 0.1001], ["O", 0.4437, 0.3482, 0.1151], ["O", 0.638, 0.6214, 0.8752], ["O", 0.4897, 0.9495, 0.0847], ["Si", 0.5229, 0.659, 0.9372], ["O", 0.4732, 0.1651, 0.2351], ["Si", 0.7684, 0.0222, 0.3115], ["Si", 0.7735, 0.9718, 0.0703], ["Si", 0.1765, 0.187, 0.2202], ["O", 0.0839, 0.8961, 0.1913], ["O", 0.5531, 0.482, 0.7267], ["O", 0.5448, 0.9114, 0.4614], ["O", 0.2896, 0.9057, 0.2578], ["O", 0.7944, 0.3105, 0.9767], ["Si", 0.6794, 0.3437, 0.0416], ["La", 0.4376, 0.536, 0.2309], ["O", 0.3763, 0.201, 0.9482], ["Si", 0.83, 0.3477, 0.8426], ["O", 0.5823, 0.3112, 0.9488], ["Si", 0.4303, 0.4923, 0.789], ["O", 0.0588, 0.7334, 0.4456], ["O", 0.1406, 0.0583, 0.6925], ["O", 0.2792, 0.649, 0.2763], ["O", 0.2724, 0.2375, 0.303], ["Si", 0.9774, 0.5168, 0.2667], ["O", 0.746, 0.4404, 0.8077], ["O", 0.9811, 0.748, 0.0582], ["O", 0.0659, 0.6077, 0.2089], ["Si", 0.7569, 0.7094, 0.5904], ["Si", 0.7351, 0.5569, 0.1752], ["O", 0.2933, 0.3553, 0.5011], ["O", 0.0239, 0.9527, 0.984], ["La", 0.7439, 0.1984, 0.5788], ["O", 0.0144, 0.7761, 0.7643], ["O", 0.4824, 0.8521, 0.672], ["O", 0.3481, 0.4746, 0.6831], ["O", 0.8397, 0.0598, 0.9866], ["Si", 0.8934, 0.8242, 0.7834], ["La", 0.0321, 0.2242, 0.6904], ["Si", 0.0786, 0.6701, 0.7132], ["La", 0.4642, 0.995, 0.2738], ["Si", 0.1973, 0.6146, 0.1714], ["Si", 0.9903, 0.8737, 0.0966], ["O", 0.9764, 0.5308, 0.4081], ["O", 0.0272, 0.1362, 0.877], ["O", 0.9131, 0.5677, 0.9621], ["O", 0.4007, 0.1709, 0.4747], ["Si", 0.1644, 0.0368, 0.5531], ["O", 0.6742, 0.0823, 0.3979], ["O", 0.5048, 0.7883, 0.9313], ["Si", 0.4597, 0.9653, 0.7443], ["O", 0.2406, 0.9146, 0.0186], ["O", 0.6917, 0.4717, 0.0734], ["O", 0.0531, 0.014, 0.4727], ["O", 0.4711, 0.0744, 0.6635], ["O", 0.9988, 0.6062, 0.6221], ["La", 0.2744, 0.7663, 0.8814], ["O", 0.3625, 0.2564, 0.6855], ["O", 0.546, 0.9808, 0.8503], ["O", 0.7016, 0.0034, 0.6088], ["O", 0.7551, 0.3601, 0.483], ["Si", 0.0136, 0.5016, 0.9036], ["O", 0.028, 0.4022, 0.2232], ["O", 0.8143, 0.7971, 0.6755], ["Si", 0.6678, 0.9669, 0.4834], ["O", 0.1896, 0.1673, 0.5105], ["O", 0.8647, 0.9019, 0.1359], ["O", 0.2244, 0.6764, 0.0491], ["O", 0.2285, 0.4815, 0.1556], ["O", 0.0854, 0.4405, 0.9968], ["O", 0.9396, 0.1863, 0.5085], ["O", 0.4282, 0.724, 0.4836]]}, "run_times": ["r²SCAN and HSE06 on the channel in our DFT code, 2 runs (3 to 12 atoms): 17 to 235 s each on 16 vCPUs (AMD EPYC, Intel Xeon).", "melt, quench and vibrations of the glass with PET-MAD, 6 runs (116 atoms): 2,178 to 2,872 s each on 4 vCPUs (AMD EPYC).", "r²SCAN relaxation of the glass in our DFT code, 6 runs (116 atoms): 149 to 492 s each on 16 vCPUs (AMD EPYC).", "levels of the glass in our DFT code, once with HSE06 and twice with dielectric-dependent PBE0, 6 runs (116 atoms): 288 to 485 s each on 16 vCPUs (AMD EPYC, Intel Xeon).", "melt and quench of the film with PET-MAD, 16 runs (157 atoms): 2,256 to 3,420 s each on 4 vCPUs (AMD EPYC).", "relaxation of the sheet on the film with PET-MAD and D3, 16 runs (193 atoms): 603 to 2,028 s each on 4 vCPUs (AMD EPYC).", "r²SCAN+rVV10 relaxation of the stack in our DFT code, 16 runs (193 atoms): 109 to 345 s each on 16 vCPUs (AMD EPYC, Intel Xeon)."]}